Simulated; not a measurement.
{"formula": "NaNiAsO4", "space_group": "R-3", "property": "dielectric response", "method": {"name": "r²SCAN+U (U = 2.4 eV on Ni) finite displacements for the vibrations and the Born charges, by forces and Berry phases, and HSE06 perturbation theory for the electronic permittivity, at 0 K, in its magnetic order and averaged over that order's domains", "program": "dft", "known_error": "In our tests of this method on magnetic insulators in which HSE06 gave a value, most of them with a U, the electronic permittivity was typically 5% from the measured one (12 crystals, whose mean errors reached 10%), and the static one typically 7% (15, many measured at room temperature, whose mean errors reached 21%)."}, "notes": ["Perturbation theory here doesn't take r²SCAN with spin, so the electronic permittivity is HSE06's, on the same structure.", "The indices and the reflectance, at normal incidence, hold well below the gap and above the vibrations, and the polarisability is by Clausius and Mossotti's relation. A single permittivity is a mean over directions, and the single index and the reflectance follow from the mean electronic permittivity. The principal indices are listed lowest first, and the birefringence is their spread.", "Tensors have x along a and y in the plane of a and b, and a Born tensor is that of the atom at its site's listed position, with a row for each direction of the field. An element's sites are numbered in the structure's order.", "The listed frequencies are harmonic, at Γ and transverse, with each degenerate set given once. Stability away from Γ wasn't calculated.", "The remaining notes are on the crystal's structure and ground state.", "In our tests on oxides of divalent Mn or Ni, the gap in r²SCAN with a U was mostly too narrow, by up to 1.8 eV.", "r²SCAN+U can choose the wrong magnetic order, or give one to a crystal that really has none."], "structure": {"cell": {"a": 4.955, "c": 26.396}, "sites": [["Na", "6c", 0, 0, 0.2129], ["Ni", "6c", 0, 0, 0.3357], ["As", "6c", 0, 0, 0.0664], ["O", "6c", 0, 0, 0.129], ["O", "18f", -0.0007, 0.3434, 0.3791]], "relaxed_in": "r²SCAN+U (U = 2.4 eV on Ni)", "starting_structure": "a calculated one from the Materials Project"}, "values": {"static_permittivity": 9.56, "electronic_permittivity": 2.81, "ionic_permittivity": 6.74, "refractive_index": 1.68, "principal_refractive_indices": [1.615, 1.708, 1.708], "birefringence": 0.093, "reflectance_below_the_gap": 0.064, "electronic_polarisability_Å3_per_formula_unit": 8.42, "static_permittivity_tensor": [[11.9, 0, 0], [0, 11.9, 0], [0, 0, 4.85]], "electronic_permittivity_tensor": [[2.92, 0, 0], [0, 2.92, 0], [0, 0, 2.61]], "born_charges_e": [{"site": "Na", "mean": 1.15, "tensor": [[1.03, 0.01, 0], [-0.01, 1.03, 0], [0, 0, 1.39]]}, {"site": "Ni", "mean": 2.0, "tensor": [[2.28, -0.01, 0], [0.01, 2.28, 0], [0, 0, 1.44]]}, {"site": "As", "mean": 3.38, "tensor": [[3.46, 0, 0], [0, 3.46, 0], [0, 0, 3.22]]}, {"site": "O1", "mean": -1.52, "tensor": [[-1.14, 0, 0], [0, -1.14, 0], [0, 0, -2.29]]}, {"site": "O2", "mean": -1.67, "tensor": [[-2.28, -0.03, 0.64], [-0.03, -1.47, -0.03], [0.52, -0.03, -1.25]]}], "infrared_active_frequencies_cm-1": [81, 149, 224, 267, 278, 379, 401, 444, 452, 746, 772, 907], "permittivity_that_each_adds": [4.51, 0.16, 0.39, 0.34, 0.04, 0.07, 0.15, 0.01, 0.55, 0.37, 0.08, 0.08], "other_optical_frequencies_cm-1": [85, 126, 177, 179, 196, 249, 253, 365, 395, 449, 453, 758, 807, 951], "highest_polar_longitudinal_frequency_cm-1": 960}, "ground_state": {"method": "r²SCAN+U", "program": "dft", "energy_above_hull_meV_per_atom": 0, "magnetic_order": "antiferromagnetic"}, "notes_on_the_results": {"notes": ["Of the 6.74 that the ions add to the mean permittivity, 4.51 comes from the vibration at 81 cm⁻¹ (kinetic energy 75% Na and 22% O) and 0.55 from that at 452 cm⁻¹ (86% O). The polar vibrations' mean frequency, weighted by what each adds and taken over inverse squares, is 97 cm⁻¹.", "The lowest optical vibration's kinetic energy is 75% Na and 22% O, and the highest one's 82% O and 18% As.", "The structure's symmetry forbids piezoelectricity.", "For comparison, the crystal was relaxed again and calculated wholly in PBEsol, with a U of 6.2 eV on Ni. Its volume there is 0.7% larger. Its gap on the k-mesh is then 3.13 eV. That gives a mean electronic permittivity of 3.12 and a static one of 10.8, with the lowest vibration at 75 cm⁻¹. That relaxation, and any run in PBEsol with phonons or Berry phases, count in this record's times, but not in its values."]}, "run_times": {"this_property": ["r²SCAN+U finite-difference Γ-point phonons with their ground state (28 atoms, 24 k-points, spin-polarised): 13 min on 16 vCPUs (Intel Xeon).", "r²SCAN+U single point with Berry-phase polarisation, 43 runs (28 atoms, 45 k-points, spin-polarised): 19 to 57 s each on 16 vCPUs, summing to 25 min.", "HSE06 single point (28 atoms, 12 k-points, spin-polarised): 30 s on 16 vCPUs (AMD EPYC).", "HSE06 DFPT permittivity and Born charges with their ground state (28 atoms, 12 k-points, further k-points of its own for the field's response, spin-polarised): 4.5 min on 32 vCPUs (AMD EPYC).", "PBEsol+U single point, 2 runs (28 atoms, spin-polarised): 9 s (24 k-points) and 24 s (120 k-points) on 16 vCPUs (AMD EPYC).", "PBEsol+U relaxation (28 atoms, 24 k-points, spin-polarised, 5 steps): 19 s on 16 vCPUs (AMD EPYC).", "PBEsol+U single point with band energies, 2 runs (28 atoms, 120 k-points, spin-polarised): 29 s (bands at 23 k-points) and 56 s (bands at 131 k-points) on 16 vCPUs (AMD EPYC).", "PBEsol+U DFPT Γ-point phonons, permittivity and Born charges with their ground state (28 atoms, 24 k-points, further k-points of its own for the field's response, spin-polarised): 2.2 min on 16 vCPUs (AMD EPYC).", "Together these used 14 vCPU-hours."]}}